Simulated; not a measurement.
{"series": "The midpoint of the slip by 1/6[1 1 -2] on (1 1 1) in fcc Ni with a guest on a twelfth of the sites of Ni", "what_changes": "the guest", "about": "These values are gathered from the members' own records, and the series may have further members that aren't given here. A pair of members is compared in the methods that have both. The methods disagree on it if two put it in opposite orders, each by more than any stated margin, and it's otherwise too close to tell if one is within that margin. Signs are counted likewise. A percentage is null where the mean size is within the margin. Agreement between methods doesn't show that they're right.", "quantities": [{"quantity": "the fault's energy, in mJ/m²", "methods_and_checks": ["The energy of slip hasn't been checked against measurements."], "members": [{"member": "none"}, {"member": "Al"}, {"member": "V"}, {"member": "Fe"}, {"member": "W"}, {"member": "Pt"}]}]}